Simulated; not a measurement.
{"formula": "Mg2Cu4Al3", "space_group": "Cmce", "property": "plasma frequency and Fermi velocity", "method": {"name": "r²SCAN", "program": "The DFT code and BoltzTraP2 26.3.1", "known_error": "In our tests on 28 metals, its plasma frequencies missed the measured ones by 13% in the median and were mostly too high, most of all in the magnets Fe and FeSn, at 1.7 and 2.6 times the measured."}, "notes": ["BoltzTraP2 interpolated the bands from 6318 irreducible k-points. The sums over the Fermi surface are at 300 K, without spin–orbit coupling. The plasma frequency is Drude's, unscreened. All electrons are taken to have one mean free path λ, which isn't calculated. Correlations that make electrons heavier are left out."], "values": {"plasma_frequency_eV": 5.55, "rms_fermi_velocity_1e5_m_per_s": 7.37, "resistivity_times_mean_free_path_1e-16_ohm_m2": 12.7, "lowest_plasma_frequency_eV": 4.94, "highest_plasma_frequency_eV": 6.36, "resistivity_times_mean_free_path_along_best_axis_1e-16_ohm_m2": 10.2, "resistivity_times_mean_free_path_along_worst_axis_1e-16_ohm_m2": 15.1}, "structure": {"cell": {"a": 5.272, "b": 15.38, "c": 6.673}, "sites": [["Mg", "8f", 0, 0.0903, 0.3925], ["Cu", "8e", 0.25, 0.4217, 0.25], ["Cu", "8f", 0, 0.1618, 0.0132], ["Al", "4a", 0, 0, 0], ["Al", "8e", 0.25, 0.2566, 0.25]], "relaxed_in": "r²SCAN", "starting_structure": "a calculated one from the Alexandria database"}, "ground_state": {"method": "r²SCAN", "program": "dft", "energy_above_hull_meV_per_atom": 70, "magnetic_order": "none"}, "notes_on_the_results": {"notes": ["The plasma frequency is 6.36 eV along b, 5.24 along a and 4.94 along c, with a root mean square of 5.55. On their own k-mesh, these sums have 0.33 states per eV and atom at the Fermi level.", "The resistivity times λ is 10.2 × 10⁻¹⁶ Ω m² along b, 14.0 along a and 15.1 along c, with a harmonic mean of 12.7."]}, "run_times": {"this_property": ["r²SCAN single point with band energies, 23 runs (18 atoms, 162 k-points): from 10 s (bands at 60 k-points) to 89 s (bands at 702 k-points) on 16 vCPUs, summing to 16 min.", "BoltzTraP2, band interpolation and Boltzmann transport, 5 runs (18 atoms, 10 bands): from 8 s (60 irreducible k-points) to 47 s (2,423 irreducible k-points) on 4 vCPUs (AMD EPYC), summing to 1.9 min.", "BoltzTraP2, band interpolation and Boltzmann transport (18 atoms, 10 bands, 6,318 irreducible k-points): 2.1 min on 32 vCPUs (AMD EPYC).", "Together these used 5.7 vCPU-hours."]}}